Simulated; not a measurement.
{"formula": "V6O13", "space_group": "C2/m", "property": "a calculation that gave no result", "of": {"calculation": "a search for hops in a learned potential", "settings": {"ion": "O", "by": "interstitial"}}, "method": {"name": "a search for hops in a learned potential, for the crystal as relaxed in r²SCAN+U (U = 1 eV on V)", "program": "UPET 0.3.1, and the DFT code"}, "notes": ["The remaining notes are on the crystal's structure and ground state.", "r²SCAN+U can choose the wrong magnetic order, or give one to a crystal that really has none.", "A U can give moments to a compound with one d electron that really has none, as it does the metal SrVO₃, and VO₂, whose ions really pair."], "caution": "The crystal's structure or ground state is in some doubt; see the notes after the results.", "structure": {"cell": {"a": 11.919, "b": 3.662, "c": 10.144, "beta": 100.83}, "sites": [["V", "4i", 0.0868, 0, 0.6385], ["V", "4i", 0.1474, 0, 0.0019], ["V", "4i", 0.2125, 0, 0.364], ["O", "2a", 0, 0, 0], ["O", "4i", 0.0607, 0, 0.4069], ["O", "4i", 0.1135, 0, 0.8033], ["O", "4i", 0.1772, 0, 0.1987], ["O", "4i", 0.2482, 0, 0.591], ["O", "4i", 0.3196, 0, 0.9991], ["O", "4i", 0.3806, 0, 0.3852]], "relaxed_in": "r²SCAN+U (U = 1 eV on V)", "starting_structure": "a measured one from the Crystallography Open Database"}, "ground_state": {"method": "r²SCAN+U", "program": "dft", "energy_above_hull_meV_per_atom": 0, "magnetic_order": "ferromagnetic", "kind_of_order_is_decided_in_this_method": false}, "notes_on_the_results": {"notes": ["No barrier is given for interstitial O, since the search in the learned potential failed to reach the saddle of a hop that may decide the barrier. So DFT had no sound path to calculate. The search ran in the learned potential PET-OMat, in a supercell of 57 atoms that repeats every 8.1 Å, with the crystal's lattice held. The interstitial and its saddles were then relaxed again in a cell of 228 atoms (14.1 Å), whose energies are given. In PET-OMat the perfect supercell is slightly unstable: relaxed from small random shifts, its atoms end up to 0.05 Å from their sites, and its energy falls by 0.8 meV per atom, or 0.04 eV in all. The hops are those of the distorted supercell, with one of each kind standing for the rest. The interstitial can rest in several forms. Form A is a pair of O atoms 2.23 Å apart that share one O1 site. Form B, which is 0.02 eV lower, is at (0.03, 0.50, 0.21), with 1 V at 1.61 Å (1 atom of V has moved 1.2 Å). Form C, which is 0.24 eV higher, is spread out, with 3 O atoms off their sites in place of 2, whose sites span 4.73 Å. Form D, which is 0.26 eV higher, is a pair of O atoms 2.20 Å apart that share one O2 site. Energies are counted from the interstitial's lowest form. The interstitial's lowest hops are one from form B to form D, in which 2 atoms move together, by 1.39 and 1.07 Å, with its saddle at 0.41 eV in the smaller cell; one from form A to form C, in which 4 atoms move, but not in step, by 2.53, 1.09, 1.00 and 0.84 Å, at 0.46 eV; one from form B to form C, in which 4 atoms move together, by 2.39, 2.34, 1.41 and 0.84 Å, at 1.15 eV; one from form A to form C, in which 5 atoms move together, by 2.86, 2.24, 1.41, 1.09 and 0.84 Å, at 1.32 eV; one from form A to form C, in which 5 atoms move, but not in step, by 2.86, 2.24, 1.41, 1.09 and 0.84 Å, at 1.33 eV. A saddle that is given only for the smaller cell couldn't be followed into the larger. Of 40 candidate hops, 9 were followed to a saddle, and 2 of those proved to be several hops in a row. As the potential relaxes them, without DFT, the hops that it followed to a saddle cross the crystal along b at 0.41 eV, which is at best an upper limit. That figure doesn't count as a value. Halfway along, and roughly relaxed by the potential in the smaller cell, 2 hops whose saddles weren't reached lie at 0.23 eV (though its saddle is probably over 0.30) and 0.64 eV. The search broke down there, so that is no result. Their bands had their highest images at 23.47 eV and 15.03 eV when given up, which is no result either. Every barrier, place, length and energy here, but the perfect crystal's, comes from structures that the learned potential relaxed and DFT didn't. Fixed settings of the search for hops, unless a run says otherwise: BFGS relaxes the defect's forms to 0.015 eV/Å or for 150 steps, whichever comes first. Each hop is first relaxed halfway along, in up to 5 of the roomiest ways past the atoms in between. Only hops that may bear on a barrier, and a few more, get a band, by one of those ways. Another way gets one only if its middle lies below that band's top, so a lower way can be missed. A band starts with 5 to 9 images between its ends, and has springs of 1 eV/Å² and the improved tangent. FIRE moves it to 0.3 eV/Å or for 25 steps, and then, with its top image climbing and looser limits for the others, to 0.04 eV/Å or for 80 steps. A band that passes a resting place is split there. A top image that hasn't settled is then moved on its own, by BFGS. A hop is given up if its ends relax to other places, if over 0.12 eV/Å is left on its top image, or if an atom jumps over 2.2 Å between images. In a larger cell BFGS relaxes each form and saddle to 0.01 eV/Å or for 110 steps, with a saddle kept from moving along its band. Any band still running 120 minutes into the search is stopped, and so is any relaxation at 180 minutes. Within one search, any second potential only recalculates the energies, with no atom moved, and its figures aren't given here.", "The remaining notes are on the crystal's structure and ground state.", "The magnetic order is undecided, since the lowest states are too close to rank with confidence.", "The crystal comes out as a metal with its U, which suits insulators: a U favours moments, and an order of charges or orbitals that would open a gap can be missed."]}, "run_times": {"this_calculation": ["The learned potential PET-OMat, relaxations and nudged elastic bands for an interstitial's hops, then single points of the smaller cell in MACE-MPA-0 (58 atoms, at least 9 paths, minima and saddles relaxed again with 229 atoms): 59 min on 16 vCPUs (AMD EPYC)."]}}